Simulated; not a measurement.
{"formula": "Cu2SiO3", "space_group": "Imm2", "property": "point defect", "of": {"defect": "O vacancy", "site": ["O", "4d", 0, 0.1264, 0.2458]}, "method": {"name": "r²SCAN supercell at one k-point, searched from several starting structures in PBEsol, corrected for its size, and set against HSE06's band edges", "program": "VASP 6.6.1, with our DFT code for the band edges and the permittivity, and pydefect 0.10.1 for the correction", "known_error": "Seven anion vacancies' levels were 0.6 eV from measured ones on average; formation energies were 0.5 eV off for Schottky and Frenkel pairs, nearly all in halides, and a like calculation of neutral oxygen vacancies was 0.8 eV off."}, "notes": ["The remaining notes are on the crystal's structure and ground state.", "r²SCAN binds monovalent Cu in oxides too weakly against divalent Cu and the metal, by about 0.1 eV for each Cu atom in our test against measurement. So it makes Cu₂O unstable against CuO and Cu, though the real one is stable.", "r²SCAN puts Cu's and Ag's filled d levels too high, so such a compound's gap is typically 0.8 to 1.5 eV too narrow, and can close."], "caution": "Some of these results are doubtful; see the notes after them.", "structure": {"cell": {"a": 2.834, "b": 10.689, "c": 4.382}, "sites": [["Cu", "4d", 0, 0.278, 0], ["Si", "2a", 0, 0, 0.0418], ["O", "2b", 0, 0.5, 0.341], ["O", "4d", 0, 0.1264, 0.2458]], "relaxed_in": "r²SCAN", "starting_structure": "a guess, made by putting other elements into a known structure and scaling its cell"}, "values": {"host_band_gap_eV": 2.39, "stable_charges": [0], "further_charges_may_be_stable": true, "transition_levels": [], "formation_energy_with_fermi_level_at_valence_band_top_eV": {"0": 1.82}, "formation_energy_with_fermi_level_in_mid_gap_eV": 1.82, "growth_for_these_energies": {"favours_the_defect": "most", "chemical_potentials_from_elements_at_0_K_eV": {"O": -1.54}, "in_equilibrium_with": ["the phases into which the crystal would decompose, in its place", "elemental Cu", "solid CuO from the Materials Project"]}}, "ground_state": {"method": "r²SCAN", "program": "our DFT code", "energy_above_hull_meV_per_atom": 231, "magnetic_order": "none"}, "notes_on_the_results": {"notes": ["By its imaginary polar vibration the perfect crystal would distort at 0 K, and these numbers are for the undistorted form.", "Charges from +2 to 0 were calculated, in a supercell of 72 atoms whose images lie 9.5 Å apart. There, at one mean-value k-point, away from Γ, VASP relaxed six defect structures with PBEsol, and then, with r²SCAN, the best at each charge that the defect held. A relaxation stops, often at its first step in the second functional, once it is predicted to gain under 4 meV more in the first or 8 meV in the second, and that gain is counted. One that runs out of steps may have up to 50 meV left. The size correction (after Kumagai and Oba) uses a static permittivity taken as 8 to 183 by axis. In our DFT code's perturbation theory with r²SCAN a polar vibration is imaginary, at 117i cm⁻¹, so the crystal has no static permittivity of its own, and that vibration is taken as real and very soft. Of two sites it is on the one that is lowest at a charge of +2, by 1.94 eV in PBEsol. Its other charges were started only there, and on another site its levels may differ.", "Aligned by the mean electrostatic potential, HSE06's valence-band top lies 1.18 eV below r²SCAN's, and its conduction-band bottom 0.27 eV above r²SCAN's, whose gap is 0.95 eV with the supercell's settings. Unless it is said below, a deep level stays put while those edges move, so its depth changes by that edge's shift.", "The defect is neutral at every Fermi level, with no level in the gap.", "At a charge of 0, its nearest Si (at first 1.62 Å away) moves about 0.35 Å inwards, and its nearest Cu (at first 1.95 Å away) moves about 0.05 Å inwards.", "These energies put the crystal 231 meV per atom above its competing phases of other formulas, so it is taken as level with them, which narrows the chemical potentials' range or fixes them.", "No run was made at a negative charge, since the search stops where PBEsol shows no level of the defect's own for more electrons, so such a state isn't ruled out.", "At a charge of +2, the Si that has lost its O may regain a fourth bond by sharing an anion from nearby. Two thirds of such vacancies relaxed to that form in our runs, but no starting structure had it, and this one may have missed it. Of eight that missed it and were repeated in a larger supercell, two reached it there, in zircon-type YVO₄ and ScVO₄, and their energies fell by 1.7 and 1.0 eV. So here the energy at +2 may be too high, and a level too low or missing.", "O₂ is taken as no richer than at 1000 K and 1 bar, and all else is at 0 K. No growth is in equilibrium with so unstable a crystal. Its own atoms' chemical potentials are on average 0.23 eV higher than those that are used, and one element's may be many times that, which would shift the formation energies, but not the levels.", "The remaining notes are on the crystal's structure and ground state.", "The crystal's relaxation moved far from the starting structure."]}, "run_times": {"this_property": ["Our DFT code, r²SCAN single point (6 atoms, 160 k-points): 6 s on 4 vCPUs (AMD EPYC).", "Our DFT code, HSE06 single point (6 atoms, 288 k-points): 29 s on 16 vCPUs (AMD EPYC).", "Our DFT code, r²SCAN single point with band energies (6 atoms, 384 k-points, bands at 4 k-points): 7 s on 4 vCPUs (AMD EPYC).", "Our DFT code, r²SCAN DFPT Γ-point phonons, permittivity and Born charges with their ground state (6 atoms, 432 k-points, further k-points of its own for the field's response): 26 s on 16 vCPUs (AMD EPYC).", "pydefect, finite-size charge corrections, 4 runs: 3 to 4 s each on 4 vCPUs, summing to 14 s.", "Its runs, timed or not, include those on the perfect crystal, and any on an element, but not those behind its hull of competing phases."]}}